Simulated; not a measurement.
{"formula": "AgGaGeTe4", "space_group": "I-4", "property": "Bader charges", "method": {"name": "r²SCAN+rVV10, with Bader's analysis of the density", "program": "our DFT code", "known_error": "In our tests on over 100 crystals, our DFT code's and VASP's mean charges of an element differed by 0.01 e in the median, and by about 0.3 e at most, in perchlorates, where our DFT code's match a calculation with all the electrons."}, "notes": ["A Bader charge is not an oxidation state: in a salt it's usually smaller, and in an alloy it also counts how the atoms share the space.", "Our own script averages the atoms' charges, and gives any maximum of the density on a bond between two like atoms of a non-metal or metalloid to those atoms.", "The values leave out spin–orbit coupling.", "The remaining notes are on the crystal's structure and ground state.", "r²SCAN+rVV10 puts Cu's and Ag's filled d levels too high, so such a compound's gap is typically 0.6 to 1.1 eV too narrow, and can close.", "With spin–orbit coupling a gap in r²SCAN+rVV10 is usually too narrow, so it needn't be nearer the real one than the gap without."], "structure": {"cell": {"a": 6.094, "c": 11.597}, "sites": [["Ag", "2a", 0, 0, 0], ["Ga", "2c", 0, 0.5, 0.25], ["Ge", "2b", 0, 0, 0.5], ["Te", "8g", 0.2214, 0.2551, 0.6379]], "relaxed_in": "r²SCAN+rVV10", "starting_structure": "a calculated one, made by putting other elements into a structure from the Materials Project or the Crystallography Open Database and relaxing it with the learned potential PET-OMat"}, "values": {"mean_charges_e": {"Ag": 0.11, "Ga": 0.67, "Ge": 0.41, "Te": -0.3}, "mean_basin_volumes_Å3": {"Ag": 24.7, "Ga": 18.4, "Ge": 20.8, "Te": 37.9}}, "ground_state": {"method": "r²SCAN+rVV10", "program": "our DFT code", "energy_above_hull_meV_per_atom": 0, "magnetic_order": "none"}, "run_times": {"this_property": ["Our DFT code, r²SCAN+rVV10 single point with Bader charges (7 atoms, 200 k-points): 37 s on 4 vCPUs (AMD EPYC)."]}}